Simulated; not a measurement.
{"film": "amorphous In–Ga–Zn oxide (In:Ga:Zn = 2:2:1)", "defect": "one added H", "series": "Added H atoms in amorphous In–Ga–Zn oxide (In:Ga:Zn = 2:2:1), from site to site", "method": "Plane-wave PAW DFT in our DFT code, at the one k-point (¼, ¼, ¼) and at the film's own fixed lattice. r²SCAN found the structures, with the middle of a smooth cutoff at 330 eV in the searches and then at 540 eV. HSE06, DD-PBE0 and HISS are single points at those structures, at 510 eV. DD-PBE0 has 1/ε∞ = 0.278 of exact exchange, by the film's calculated ε∞, and HISS is a double range-separated hybrid. An even number of electrons was relaxed without spin, and then tested for a lower magnetic state in r²SCAN, but in the hybrids only at saddles with a narrow gap. \"HSE06, relaxed\" is no single point, but has each structure converged again in HSE06. At each charge DFT relaxed starting structures about the site, and for a full shell that stayed there a learned potential proposed more. The lowest form at the site was taken, which needn't be the lowest in the cell. Where hops were searched, it then settled, step by step, into any lower minimum that it reaches with its electrons kept, either over less than 0.2 eV or, if that minimum is no hop away, by a way no higher than its lowest hop. Values are for the settled form unless they say otherwise. H was searched throughout one sphere, of radius 3.5 Å about an O, so its forms lie at different places. At +1 it's a hydroxyl. At −1 it was searched as H⁻ on metal, and separately as a hydroxyl beside two electrons that metals trap within 4.2 Å of the H, and a level takes the lower of those in each method unless it says otherwise. That second search mostly began by drawing two metals together as the O between them made way. It had no learned potential, hops or settling, so how fast its form arises is unknown, and charge 0 wasn't started from it. A formation energy has the Fermi level at the conduction edge, counts O from ½O₂ and H from ½H₂ at rest, and has Kumagai and Oba's correction for a charge's images. A level (q/q′) is the Fermi level at which those charges tie. Levels are counted from the same method's conduction edge in the perfect cell, with its atoms at rest, so a negative one is in the gap and a positive one in the band. That edge is at Γ, from a 2×2×2 mesh. Electrons that spread over more than a quarter of the atoms are the band's, and give no value. Atoms' shares and charges, lengths and harmonic wavenumbers are r²SCAN's. A free energy adds the ideal gas and three modes for each atom that comes or goes, and no other change in the film's vibrations or edges. To see whether the glass itself had relaxed, each full shell's form was undone, with any missing O put back in the best of up to 25 holes. A form one hop away wasn't, and may include such a gain. It's the end of one of the lowest few hops, and others may end lower. In, Ga and Zn count as bonded to O within 2.65, 2.35 and 2.5 Å, and to H within 2.45, 2.2 and 2.25. A bond to O is broken or made if it passes that by 0.15 Å on both sides. Coordinates are in Å from the O, the vacant site, the H or the middle of two H.", "film's_making": "The film is modelled by 8 cubic, periodic and stoichiometric cells of 168 atoms, with no surface and no hydrogen of their own. A learned potential cooled each from a melt, at 10 K/ps from 1,900 to 700 K, at no pressure. r²SCAN relaxed the cells to zero pressure, though a cube keeps a shear stress of about 1 GPa, and aged them: it put a vacancy (neutral, and +2) or a proton at each O, or a hydride beside each metal atom, relaxed, undid that and relaxed again, and kept any form that was over 0.04 eV lower with no O–O or metal–metal bond. A wider search can still find lower ones. A sputtered or ALD film isn't made so, and its structure may differ.", "known_errors": "At 34 sites r²SCAN's search was repeated with twice the effort and another seed. Of their 60 forms, 49 kept their energy within 0.05 eV. Seven came out lower, by up to 0.4 eV (about 30% of r²SCAN's gap), and four higher, by up to 0.75. Forms in five compositions were relaxed again in cells eight times as large, in r²SCAN at the lower cutoff and with no new search. Some bare vacancies then gave their electrons to the band, and fell by 0.4 to 1.5 eV (30% of r²SCAN's gap or more), so the small cell can hold forms that a film wouldn't. They were all three neutral ones whose filled level lay within 0.3 eV of the conduction edge, three of 13 from there to 0.7, and seven of nine at +1 within 0.6, but none of 13 deeper forms. With electrons kept at the defect, 39 levels moved by 0.05 eV (root mean square; 4% of that gap), and 81 formation energies by 0.06, but 20 others, in which more than five atoms move over 0.5 Å, by 0.18 (15%). At the same structures, 16 r²SCAN levels differed in VASP by 0.04 eV, and 40 formation energies by 0.07 (root mean squares; 3 and 5% of the gap). From each method's conduction edge, 29 levels lay on average 0.57 eV higher in r²SCAN than in the RPA with G₀W₀'s edge, and 0.40 higher in HSE06 (19 and 14% of G₀W₀'s gap). DD-PBE0's and HISS's differed from the RPA's by 2 and 5% of it (root mean squares), though their gaps are 17% wider. Those tests were made before the hydroxyl was searched at −1. With about twice the starts its energy stayed within 0.05 eV at 17 of 24 sites, fell at six, by up to 0.3 eV (about 25% of r²SCAN's gap), and rose at one, by 0.4. A site then also starts from the whole cell's other minima, which lowered about one in eight, by a median of 0.3 eV and up to 1.2. Others may be missed by as much. In cells eight times as large, 20 forms with two electrons trapped beside one H were relaxed again too. Five of the nine whose filled level lay over r²SCAN's conduction edge or within 0.3 eV of it gave them to the band, but none of 11 deeper ones. With their electrons kept, their levels moved by 0.05 eV (root mean square; 3% of r²SCAN's gap). With the hydroxyl, 13 r²SCAN levels differed in VASP by 0.02 eV (2% of the gap), and 11 lay on average 0.57 eV over the RPA's, HSE06's 0.36 over, DD-PBE0's 0.04 under and HISS's 0.06 over (19, 12, 1 and 2% of G₀W₀'s gap). The correction for images puts its whole charge at the H, which by a model of two point charges lowers its level by about 0.02 eV.", "lab_check": "We found no measured thermodynamic level or formation energy of this defect in an amorphous film, so those and their trends with composition are unchecked. r²SCAN and HSE06 make H a shallow donor in crystalline ZnO, In₂O₃ and β-Ga₂O₃, as H or muonium is observed to be, while DD-PBE0 and HISS put its (+1/−1) level 0.3 eV under β-Ga₂O₃'s conduction edge. In dense amorphous InGaZnO₄ each method makes the lowest H⁺ stabler than the lowest H⁻ up to the conduction edge, in all eight cells, and in HSE06 no neutral atom was stable at any of 58 sites, as measured carriers and muons imply. A hydroxyl beside two trapped electrons, which was searched after that check, is stabler than the cell's lowest H⁺ at the edge in one of them in DD-PBE0 and HISS, and in none in r²SCAN or HSE06. With no bar set, H⁻'s filled level there (at the 50 or so sites where it stood out from the valence band) was on average 27% shallower in HSE06 than a measured state that grows with H but may be OH's, and 3 to 6% deeper in HISS and DD-PBE0. Five of hydrogen's harmonic wavenumbers in crystalline ZnO and In₂O₃ were 5.3% from measured ones in r²SCAN (root mean square, with the stretches' anharmonicity taken out), which just misses our bar of 5%. HSE06's gap of amorphous InGaZnO₄ is 21% under measured ones, and DD-PBE0's and HISS's are 8 to 9% over.", "cell": {"atoms": "In28 Ga28 Zn14 O98", "side_Å": 12.98, "film's_density_g/cm³": 5.88}, "site": "cell 8, site 84, an O that was chosen at random, apart from its cell's others", "cell's_gap_eV": {"r²SCAN": 1.27, "HSE06": 2.41, "DD-PBE0": 3.39, "HISS": 3.33, "HSE06, relaxed": 2.46}, "calculated_static_permittivity_in_the_correction": 12.5, "charges": [{"charge": "+1", "starting_structures": "55, of which 14 went to another place or bonding", "hydrogen_is": "a hydroxyl", "hydrogen": [{"nearest_O_Å": 0.977, "next_O_Å": 2.03, "between_those_O_Å": 2.95, "nearest_O's_metals": "Zn at 2.09 Å (4 O), In at 2.16 Å (6 O), Zn at 2.18 Å (6 O)", "Bader_charge_e": 0.58}], "from_the_chosen_site_Å": 2.42, "film's_change": {"furthest_move": "O by 0.60 Å", "move_over_0.5_Å": "1 O", "bonds_broken": "1 In–O", "bonds_made": "1 In–O"}, "atoms_within_3.5_Å_xyz": "H 0.00 0.00 0.00; O 0.22 0.92 -0.23; O -1.00 -1.51 0.91; Zn -0.18 1.72 1.65; O -1.81 -0.52 -1.53; Zn -1.33 1.49 -1.65; In -0.69 -2.39 -0.97; In 2.11 1.12 -1.24; In -2.70 -0.26 0.54; O 0.80 0.38 2.68; O 2.91 -0.03 0.41; Ga 2.10 -0.69 1.99; O -2.09 1.56 1.57; O 0.50 -1.85 -2.53; O 0.65 1.18 -3.14", "H's_wavenumbers_cm⁻¹": [3510, 982, 834], "formation_energy_eV": {"r²SCAN": -0.88, "HSE06": -0.68, "DD-PBE0": -0.28, "HISS": -0.3, "HSE06, relaxed": -0.64}, "of_which_the_images'_correction_in_r²SCAN_eV": 0.12, "to_add_for_a_free_energy_eV": {"for its H, against 0.05 bar of H₂": {"100 °C": 0.45, "250 °C": 0.57}}}, {"charge": "0", "searched_without": "any start from the hydroxyl beside trapped electrons, which with one electron may be a form too, and the lowest", "starting_structures": "2, of which 2 gave electrons to the conduction band", "no_form": "r²SCAN found none here, and the hybrids weren't tried."}, {"charge": "−1", "searched_as": "H⁻ on metal", "starting_structures": "45, of which 9 went to another place or bonding and 9 gave electrons to the conduction band", "hydrogen_is": "H on metal", "hydrogen": [{"nearest_O_Å": 2.505, "its_metals": "In at 1.75 Å (4 O)", "Bader_charge_e": -0.38}], "from_the_chosen_site_Å": 3.59, "film's_change": {"furthest_move": "O by 0.99 Å", "move_over_0.5_Å": "3 O", "bonds_broken": "1 In–O and 1 Zn–O", "bonds_made": "1 In–O and 1 Ga–O"}, "atoms_within_3.5_Å_xyz": "H 0.00 0.00 0.00; In -1.57 -0.67 -0.39; O 1.54 1.73 0.96; Ga 0.66 0.95 2.43; O 0.16 -0.83 2.57; O -1.39 -0.03 -2.42; O -1.25 2.62 0.02; In 0.66 2.76 -0.68; O 1.59 -1.17 -2.18; O -2.69 -0.10 1.33; O -1.25 -2.73 0.06; Ga 1.52 -2.02 2.16; O 1.74 1.76 -2.29; O 2.15 -2.56 0.49", "H's_wavenumbers_cm⁻¹": [1683, 630, 524], "highest_filled_Kohn–Sham_level_with_over_8%_on_H,_where_near_or_over_the_valence_edge_eV": {"r²SCAN": -1.05, "HSE06": -1.88, "DD-PBE0": -2.8, "HISS": -2.62, "HSE06, relaxed": -1.92}, "formation_energy_eV": {"r²SCAN": 1.29, "HSE06": 1.21, "DD-PBE0": 0.81, "HISS": 0.94, "HSE06, relaxed": 1.18}, "of_which_the_images'_correction_in_r²SCAN_eV": 0.1, "to_add_for_a_free_energy_eV": {"for its H, against 0.05 bar of H₂": {"100 °C": 0.29}}}, {"charge": "−1", "searched_as": "a hydroxyl beside two trapped electrons", "starting_structures": "95, of which 45 gave electrons to the conduction band, 19 went to another place or bonding and 7 trapped their charge elsewhere in the film", "hydrogen_is": "a hydroxyl", "hydrogen": [{"nearest_O_Å": 0.988, "next_O_Å": 1.82, "between_those_O_Å": 2.78, "nearest_O's_metals": "In at 2.17 Å (6 O), In at 2.26 Å (5 O), In at 2.46 Å (6 O)", "Bader_charge_e": 0.6}], "trapped_electrons": {"of_the_highest_filled_level": "Ga with 3 O has 22% (and gains 0.65 e), In with 4 O has 17% (and gains 0.57 e)", "closest_of_those_metals": "Ga–In at 2.69 Å, against 3.69 in the perfect film"}, "from_the_chosen_site_Å": 1.19, "film's_change": {"furthest_move": "O by 1.97 Å", "move_over_0.5_Å": "4 O, 1 Zn and 1 In", "bonds_broken": "2 In–O, 1 Ga–O and 2 Zn–O", "bonds_made": "2 In–O, 1 Ga–O and 2 Zn–O"}, "atoms_within_3.5_Å_xyz": "H 0.00 0.00 0.00; O -0.77 -0.61 -0.07; O 1.49 0.85 0.62; Zn 1.01 2.18 -0.71; In -1.78 -0.58 1.84; In 0.73 -2.50 0.41; O 1.28 -1.87 -1.54; Zn 0.91 1.31 2.44; Ga 1.20 -0.46 -2.72; In -1.69 -1.71 -1.82; O -0.34 -2.15 2.19; O -1.05 1.23 2.70; O 1.83 1.29 -2.37; O -2.97 1.25 0.78; O 2.57 -1.68 1.26; O -0.63 -0.54 -3.22; O -0.59 2.52 -2.23; O -0.25 3.39 0.36; In 3.47 0.10 0.42", "H's_wavenumbers_cm⁻¹": [3269, 1026, 806], "trapped_electrons'_Kohn–Sham_level_eV": {"r²SCAN": -0.67, "HSE06": -1.31, "DD-PBE0": -2.19, "HISS": -1.88, "HSE06, relaxed": -1.39}, "formation_energy_eV": {"r²SCAN": 0.86, "HSE06": 0.71, "DD-PBE0": 0.33, "HISS": 0.52, "HSE06, relaxed": 0.68}, "of_which_the_images'_correction_in_r²SCAN_eV": 0.09, "relaxed_at_+1,_in_r²SCAN_at_the_lower_cutoff": {"over_the_form_given_at_+1_eV": 0.18, "film's_furthest_atom_from_its_first_place_Å": 1.48}}], "level_(+1/−1)_from_the_conduction_edge_eV": {"r²SCAN": 0.87, "HSE06": 0.69, "DD-PBE0": 0.3, "HISS": 0.41, "HSE06, relaxed": 0.66}, "that_level_with_each_form_at_−1_eV": {"searched as H⁻ on metal": {"r²SCAN": 1.09, "HSE06": 0.95, "DD-PBE0": 0.54, "HISS": 0.62, "HSE06, relaxed": 0.91}, "searched as a hydroxyl beside two trapped electrons": {"r²SCAN": 0.87, "HSE06": 0.69, "DD-PBE0": 0.3, "HISS": 0.41, "HSE06, relaxed": 0.66}}, "stable_charge_at_the_conduction_edge,_before_any_hop": {"r²SCAN": "+1", "HSE06": "+1", "DD-PBE0": "+1", "HISS": "+1", "HSE06, relaxed": "+1"}, "those_methods_agree_on_it": true, "notes": ["In the first form at −1, it settled outside the places or the bonding that were searched, and the values are for where it went.", "In the first form at −1, the film doesn't go back once the defect is undone, but in r²SCAN stays 0.11 eV over where it began.", "In the second form at −1, the film doesn't go back once the defect is undone, but in r²SCAN stays 0.06 eV over where it began."], "note_on_the_runs": "A run of rough relaxations has up to four, with the time of all and the steps of the longest.", "run_times": ["rough r²SCAN relaxations of a search, in our DFT code, 32 runs (168 to 169 atoms): 38 to 511 s each on 8 vCPUs (AMD EPYC).", "relaxations with a learned potential, and not DFT, 2 runs (169 atoms): 8 s each on one shared H100.", "r²SCAN relaxation and single point, in our DFT code, 7 runs (168 to 169 atoms): 203 to 631 s each on 8 vCPUs (AMD EPYC, Intel Xeon).", "single points in HSE06, DD-PBE0, HISS, with the search for lower states, in our DFT code, 3 runs (168 to 169 atoms): 39 to 45 s each on one H200.", "HSE06 relaxation and single point, in our DFT code, 3 runs (168 to 169 atoms): 23 to 29 s each on one H200.", "r²SCAN force constants by finite differences, in our DFT code, 3 runs (169 atoms): 278 to 403 s each on 8 vCPUs (AMD EPYC).", "the molecule H₂ in each method, in our DFT code (2 atoms): 50 s on one H200.", "rough r²SCAN relaxations of a search, in our DFT code, 26 runs (168 to 169 atoms): 167 to 3,958 s each on 4 vCPUs (AMD EPYC, Intel Xeon).", "single points in HSE06, DD-PBE0, HISS, with the search for lower states, in our DFT code (169 atoms): 49 s on one H100.", "HSE06 relaxation and single point, in our DFT code (169 atoms): 27 s on one H100.", "single points in r²SCAN, HSE06, DD-PBE0, HISS, with the search for lower states, in our DFT code (168 atoms): 121 s on one H200.", "single points in HSE06, with the search for lower states, in our DFT code (168 atoms): 41 s on one H200."]}